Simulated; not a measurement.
{"formula": "Cu2ZnSnS4", "space_group": "I-4", "property": "point defect", "of": {"defect": "Pm on Cu's site", "site": ["Cu", "2c", 0, 0.5, 0.25]}, "method": {"name": "r²SCAN supercell at one k-point, searched from several starting structures in PBEsol, corrected for its size, and set against HSE06's band edges, with the 4f electrons of Pm held in the core, as many as Pm³⁺ has", "program": "VASP 6.6.1, with our DFT code for the band edges and the permittivity, and pydefect 0.10.1 for the correction", "known_error": "This sort of defect wasn't checked systematically, but donors' levels deeper than 0.1 eV were 0.4 eV from measured ones on average, and anion vacancies' 0.6 eV; any level at which the 4f shell of Pm gains or loses an electron is missing, and so is any charge that needs one; formation energies were 0.5 eV off for Schottky and Frenkel pairs, nearly all in halides, and a like calculation of neutral oxygen vacancies was 0.8 eV off."}, "notes": ["The remaining notes are on the crystal's structure and ground state.", "r²SCAN puts Cu's and Ag's filled d levels too high, so such a compound's gap is typically 0.6 to 1.1 eV too narrow, and can close."], "caution": "Some of these results are doubtful; see the notes after them.", "values": {"host_band_gap_eV": 1.31, "stable_charges": [2, 0], "further_charges_may_be_stable": true, "transition_levels": [{"charges": "+2/0", "above_valence_band_eV": 0.98, "below_conduction_band_eV": 0.33}], "formation_energy_with_fermi_level_at_valence_band_top_eV": {"+2": 1.33, "0": 3.29, "-1": 5.06, "-2": 6.52}, "formation_energy_with_fermi_level_in_mid_gap_eV": 2.64, "growth_for_these_energies": {"favours_the_defect": "most", "chemical_potentials_from_elements_at_0_K_eV": {"Pm": -4.83, "Cu": -0.03}, "in_equilibrium_with": ["solid SnS from the Materials Project", "solid ZnS from the Materials Project", "solid PmCuS₂ (structure by analogy)"]}}, "structure": {"cell": {"a": 5.414, "c": 10.823}, "sites": [["Cu", "2a", 0, 0, 0], ["Cu", "2c", 0, 0.5, 0.25], ["Zn", "2b", 0, 0, 0.5], ["Sn", "2d", 0, 0.5, 0.75], ["S", "8g", 0.2422, 0.2642, 0.3791]], "relaxed_in": "r²SCAN", "starting_structure": "a measured one from the Crystallography Open Database"}, "ground_state": {"method": "r²SCAN", "program": "our DFT code", "energy_above_hull_meV_per_atom": 2, "magnetic_order": "none"}, "notes_on_the_results": {"notes": ["Charges from +2 to −2 were calculated, in a supercell of 48 atoms whose images lie 10.1 Å apart. There, at one mean-value k-point, away from Γ, VASP relaxed 17 defect structures with PBEsol, and then, with r²SCAN, the best at each charge that the defect held. A relaxation stops, often at its first step in the second functional, once it is predicted to gain under 4 meV more in the first or 8 meV in the second, and that gain is counted. One that runs out of steps may have up to 50 meV left. The size correction (after Kumagai and Oba) uses a static permittivity of 10.8 to 11.3 by axis, from our DFT code's perturbation theory with r²SCAN. That functional gives this crystal a direct gap of only 0.48 eV, so the permittivity is a rough one, from a coarse k-mesh that avoids the points of high symmetry. Of two sites it is on the one that is lowest at a charge of +2, by 0.05 eV in PBEsol. Its other charges were started only there, and on another site its levels may differ.", "Aligned by the mean electrostatic potential, HSE06's valence-band top lies 0.68 eV below r²SCAN's, and its conduction-band bottom 0.13 eV above r²SCAN's, whose gap is 0.49 eV with the supercell's settings. These values leave out spin–orbit coupling, which hardly changes the ground state's gap. Unless it is said below, a deep level stays put while those edges move, so its depth changes by that edge's shift.", "The level (+2/0) is where those two charges cross, but the charge +1 may be stable between them, since the search for a trapped electron found only one that has at most a quarter of its orbital on any one atom, and whose depth this method can't give. The charge of 0 may not be stable at all, since the state at a charge of +1 may lie lower. No negative state was found to be stable in the gap (though the crossing (0/−1) lies only 0.46 eV inside the conduction band).", "At a charge of +2, it has 4 S at 2.64 Å, where Cu had 4 S at 2.30 Å. At a charge of 0, it has 4 S at 2.61 to 2.76 Å and 1 Sn at 3.18 Å, where Cu had 4 S at 2.30 Å, and lies 0.5 Å off the site, and one S atom has moved 1.3 Å off its site.", "At a charge of −2 it or the atoms near it can rearrange, but the best such structure that was found misses being stable by 0.61 eV where it comes nearest: it has 4 S at 2.64 to 2.80 Å and 1 Sn at 3.10 Å, where Cu had 4 S at 2.30 Å, and lies 0.7 Å off the site, and one S atom has moved 1.3 Å off its site.", "These energies put the crystal 2 meV per atom above its competing phases of other formulas, which is within the functional's error, so it is taken as level with them, which narrows the chemical potentials' range or fixes them.", "At a charge of −2 at least one starting structure didn't settle, or rearranged the whole cell, and is left out. The 4f electrons of Pm are held in the core, so any band edge, level or trapping that they would bring is left out.", "These further numbers aren't settled. At a charge of +1 the search for a trapped electron found one that is bound by 0.28 eV, but only 18% of it lies on its leading atom. The distortion that traps the electron costs 0.59 eV, so that its light would peak at 0.44 eV.", "At a charge of −1, where it isn't stable, the last carriers may be the band's own, which only so small a cell holds near the defect. Only the nearest neighbours are listed, so longer bonds may be left out."]}, "run_times": {"this_property": ["Our DFT code, HSE06 single point with band energies (8 atoms, 5×5×5 k-mesh, bands at 1 k-point): 61 s on 16 vCPUs (AMD EPYC).", "Our DFT code, r²SCAN single point with band energies (8 atoms, 128 k-points, bands at 4 k-points): 10 s on 4 vCPUs (AMD EPYC).", "Our DFT code, r²SCAN DFPT permittivity and Born charges with their ground state (8 atoms, 4×4×4 k-mesh): 4.4 min on 4 vCPUs (AMD EPYC).", "Our DFT code, r²SCAN DFPT Γ-point phonons with their ground state (8 atoms, 4×4×4 k-mesh): 4.3 min on 16 vCPUs (AMD EPYC).", "pydefect, finite-size charge corrections, 19 runs: 2 to 4 s each on 4 vCPUs, summing to 46 s.", "Its runs, timed or not, include those on the perfect crystal, and any on an element, but not those behind its hull of competing phases."]}}